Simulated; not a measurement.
{"formula": "Zr2PSe2", "space_group": "R-3m", "property": "one free layer's structure and bands, and the energy to peel it off the crystal", "method": {"name": "r²SCAN+rVV10", "program": "dft", "known_error": "In our tests its exfoliation energies lay within the wide scatter of measurements for three crystals and 35% under the one measurement for a fourth, and of gapless layers only graphene has been compared, whose work function it put 0.3 eV too low."}, "notes": ["The layer's values leave out spin–orbit coupling.", "The shortest contact between the crystal's layers is Se–Se.", "The layer was relaxed with about 14 Å of vacuum between its images, keeping its symmetry, and wasn't tested for distortions or unstable vibrations. Its cell is converged to about 0.3% by its stress, with any steps made between relaxations in fixed cells.", "The space group and the ground state are the bulk crystal's, as are the sizes of the errors in the later notes, though their warnings about the method hold for the layer too."], "values": {"exfoliation_energy_meV_per_Å2": 22.4, "exfoliation_energy_meV_per_atom": 54, "layer_band_gap_eV": 0.0, "layer_states_at_fermi_level_per_eV_per_atom": 0.29, "layer_work_function_eV": 5.45, "layer_magnetic_order": "none", "layer_thickness_between_outermost_nuclei_Å": 6.27, "layer_strain_when_freed_percent": 0.0, "layer_spacing_in_the_crystal_Å": 9.27, "shortest_contact_between_layers_Å": 3.69}, "structure": {"free_layer": {"layer_group_in_its_standard_setting": "p-3m1", "cell": {"a": 3.736, "b": 3.736, "gamma": 120.0}, "columns": ["element", "x", "y", "height_Å"], "atoms": [["Zr", 0.6667, 0.3333, -1.526], ["Zr", 0.3333, 0.6667, 1.526], ["P", 0.0, 0.0, 0.0], ["Se", 0.3333, 0.6667, -3.134], ["Se", 0.6667, 0.3333, 3.134]], "relaxed_in": "r²SCAN+rVV10"}, "bulk_crystal": {"cell": {"a": 3.736, "c": 27.797}, "sites": [["Zr", "6c", 0, 0, 0.3882], ["P", "3a", 0, 0, 0], ["Se", "6c", 0, 0, 0.2206]], "relaxed_in": "r²SCAN+rVV10", "starting_structure": "a calculated one, made by putting other elements into a structure from the Materials Project or the Crystallography Open Database and relaxing it with the learned potential PET-OMat"}}, "ground_state": {"method": "r²SCAN+rVV10", "program": "dft", "energy_above_hull_meV_per_atom": 5, "magnetic_order": "none"}, "run_times": {"this_property": ["r²SCAN+rVV10 single point, 8 runs (5 atoms): from 9 s (225 k-points, cell with vacuum) to 33 s (1,575 k-points) on 4 vCPUs (AMD EPYC), summing to 2.3 min.", "r²SCAN+rVV10 single point (5 atoms, 1,575 k-points): 17 s on 16 vCPUs (AMD EPYC).", "r²SCAN+rVV10 relaxation in a fixed cell, 2 runs (5 atoms, 225 k-points, cell with vacuum, 4 steps): 6 to 7 s each on 16 vCPUs (AMD EPYC).", "r²SCAN+rVV10 single point with band energies (5 atoms, 225 k-points, bands at 115 k-points, cell with vacuum): 8 s on 16 vCPUs (AMD EPYC).", "Together these used 19 vCPU-minutes."]}}